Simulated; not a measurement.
{"formula": "KLiSnS2", "space_group": "C2/m", "property": "refractive index and optical absorption", "method": {"name": "r²SCAN+rVV10 by independent particles, moved to HSE06's gap, without excitons, local fields, phonons or spin–orbit coupling", "program": "dft", "known_error": "In our tests on 54 crystals with direct gaps over 1.2 eV, it missed the refractive index measured below the gap by 3% on average, while Abbe numbers were about a quarter too high, and absorption near the edge was often only half the measured."}, "notes": ["Local fields would lower the index and the absorption most for light polarised perpendicular to its layers. In our tests on four layered semiconductors, that index less the one within the layers was 0.2 to 0.6 too high, so a large birefringence may be half the real one, and a small one many times too small or of the wrong sign.", "The onsets share the error of HSE06's gap. In our tests on 150 semiconductors to which it gave 1 to 4 eV, HSE06 missed the measured gap by 0.3 eV on average, and was up to about 1 eV too narrow in ionic ones.", "Coordinates of k are in the reciprocal axes of the conventional cell.", "The remaining notes are on the crystal's structure and ground state.", "The gap in r²SCAN+rVV10 is typically 20 to 30% too narrow, by our tests."], "values": {"refractive_index_at_long_wavelengths": 2.21, "electronic_permittivity": 4.88, "refractive_index_at_589_nm": 2.37, "refractive_index_at_589_nm_by_polarisation": {"along a": 2.28, "along b": 2.4, "perpendicular to the ab plane": 2.42}, "birefringence_at_long_wavelengths": 0.125, "birefringence_at_589_nm": 0.14, "abbe_number": null, "onset_of_direct_absorption_at_1_per_μm_eV": 2.55, "onset_above_band_gap_eV": 0.11, "onset_of_direct_absorption_at_10_per_μm_eV": 3.36, "direct_absorption_at_589_nm_per_μm": 0, "efficiency_of_an_ideal_solar_cell_0.5_μm_thick_by_direct_absorption_percent": 10.8}, "structure": {"cell": {"a": 15.078, "b": 3.968, "c": 8.755, "beta": 100.57}, "sites": [["K", "4i", 0.1608, 0, 0.2829], ["Li", "4i", 0.2005, 0, 0.9177], ["Sn", "4i", 0.4403, 0, 0.2821], ["S", "4i", 0.1564, 0, 0.6391], ["S", "4i", 0.3627, 0, 1.0029]], "relaxed_in": "r²SCAN+rVV10", "starting_structure": "a calculated one from the Alexandria database"}, "ground_state": {"method": "r²SCAN+rVV10", "program": "dft", "energy_above_hull_meV_per_atom": 34, "magnetic_order": "none"}, "notes_on_the_results": {"notes": ["Every transition is moved up by 0.42 eV, which makes the least direct gap 2.43 eV, as in HSE06. That is also its band gap.", "The transition across r²SCAN+rVV10's least direct gap, at the zone-boundary point k = (1, 0, 0), is allowed: its Kane energy 2|p|²/m is 1.06 eV, as a mean over polarisations.", "Some polarisation reaches 1 per μm at 2.45 eV, and at 2.99 eV all of them do, a spread of 0.54 eV. The first polarisation lies at 5° from a and the last along b, 90° apart.", "Up to 9 eV, the mean ε₂, smoothed by 0.1 eV, has peaks of 5.8 at 4.4 eV and 6.7 at 5.7 eV.", "The mean index rises by 0.1638 from 656 to 486 nm, for an Abbe number of 8.4, which doesn't count, since the crystal absorbs at or near those wavelengths.", "Sunlight (AM1.5G) offers 7.1 mA/cm² above the band gap of 2.43 eV, of which a film 500 nm thick on a mirror, with no reflection at its front, absorbs 5.5. With only the radiative loss of a perfect absorber with that gap, a film's efficiency would be 10.8%."]}, "run_times": {"this_property": ["HSE06 single point with band energies (10 atoms, 36 k-points, bands at 4 k-points): 13 s on 16 vCPUs (AMD EPYC).", "r²SCAN+rVV10 single point with independent-particle optics (10 atoms, 80 k-points, 40-point k-mesh for the optics, 85 bands, k·p interpolation between the k-points): 34 s on 4 vCPUs (AMD EPYC).", "r²SCAN+rVV10 single point with independent-particle optics (10 atoms, 80 k-points, 1 k-point for the optics, 19 empty bands): 21 s on 4 vCPUs (AMD EPYC).", "Together these used 7.1 vCPU-minutes."]}}